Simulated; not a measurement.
{"step": "Co(acac)2* → Co(CH3C(O)CHC(CH2)O)(acac)* + H*", "covered_by": "H*, 12 in the cell, or 8.1 a nm²", "abbreviations": {"acac": "acetylacetonate, C5H7O2"}, "face": "CoSi₂(111)", "about": "Part of a network of reactions for the thermal atomic layer deposition of CoSi2 on itself. The slab was cut from the crystal at rev-vdW-DF2's lattice (a = 5.349 Å), and is 10.7 Å thick, with its lowest 50% of atoms held and Si outermost. In rev-vdW-DF2 it had the lowest surface energy of 18 endings of 9 low-index faces that aren't polar, each in its smallest cell, at chemical potentials midway between those of the film's equilibria with its two neighbouring solids. In rev-vdW-DF2's tests of this slab with Cl, CO and an adatom, a finer k-mesh than the energies' moved an energy of adsorption by up to 0.02 eV (1.6%), a wider cell (where the site was the same) by 0.01 eV (1.2%), and more held layers by 0.09 eV (7.5%), where the percentages are of those energies' mean size.", "method": "Plane-wave PAW DFT in our DFT code. rev-vdW-DF2 made the structures and vibrations, from starts that learned potentials proposed, and r²SCAN+rVV10, optB88-vdW and RPBE are single points on those structures. optB88-vdW is close kin to rev-vdW-DF2, so their agreement shows little. RPBE has no dispersion, so it binds large fragments too weakly, to the slab and to each other. A star marks what is adsorbed. Energies are electronic, with no zero-point energy unless they say so. PET-MAD ran with D3 dispersion. The slab is Co48Si96, with its lowest 72 atoms held, in a cell of 1.49 nm² by 27.5 Å, with a dipole correction. Its k-mesh is 2×2 shifted for structures and 3×3 shifted for energies, which are extrapolated from a Gaussian smearing of 0.2 eV. Each energy had a search for lower electronic states. rev-vdW-DF2's also tested for a magnet, and the other methods have spin only where it found one. In a bond or a structure the slab's atoms are marked (s) and the layer's (l), and z is from the slab's highest atom under the layer alone. Atoms count as bonded within 1.22 times the sum of their covalent radii plus 0.1 Å, and hollows of different stacking aren't told apart. Wavenumbers are with the slab held still, so by the reduced mass the stretch of a bond to one of its atoms is too low, by up to about half where that atom is much the lighter. The layer is held still too, so the stretch of a heavy atom's bond to one of its light atoms can be several times too low. The layer's copies are spectators, and whatever the equation names is added to them. Every structure has that same count, which stay whole on the slab but are arranged anew, and its energy is taken against the layer alone, as its own search arranged it, which needn't be the lowest way. What is added can squeeze the spectators into the rest of a small cell, which can cost more than on a wide face at this coverage. Only a metal atom that is added, bare or in a complex, may bond to spectators, and not if one of its ligands is their like. Any other bond to one counts as another species, and so as another step. Whether such a layer would form, or last at a process's temperature, isn't tested here. Each reactant and product is at its lowest found, in a cell of its own with the whole layer. But Co(acac)2* was sought by landing the free molecule, so a lower form may lie behind a barrier. A path may pass through such a form, and the values still count from the given one.", "the_layer_alone_in_rev-vdW-DF2": {"copies_by_their_bonds": {"H to 1 Co and 1 Si": 12}}, "search": "The learned potential PET-MAD began 18 scans and 40 guesses with the bonds half made, tried tops in 112 further arrangements of the spectators, and refined the lowest. DFT tried 3 of its lowest paths, and a lower one may exist. Moves between sites, of the spectators too, are taken to be faster than the step.", "known_errors": ["Against 15 barriers of small molecules on Ru, Rh, Ir and NiAl, derived from measurements (three are those of functionals that match molecular beams, one of them RPBE), the mean absolute error was 0.41 eV (46% of the mean size) in rev-vdW-DF2, 0.50 (55%) in r²SCAN+rVV10, 0.35 (39%) in optB88-vdW and 0.16 (18%) in RPBE. On average rev-vdW-DF2 put the 7 from the gas 0.56 eV (77%) too low, the 5 splittings on the surface 0.29 eV (31%) too low and the 3 recombinations 0.28 eV (22%) too high. In rev-vdW-DF2, 29 differences between them of over 0.2 eV (0.87 on average) were 58% off, and 86% had the right sign. So rev-vdW-DF2 missed our pass mark (0.2 eV and 25%, with differences under 50% off and 85% right in sign). RPBE met it. Trends between faces are barely tested. No measured case had a halogen, a precursor or a large ligand, or was on Mo or a silicide.", "In all 26 whole reactions that were checked against tabulated enthalpies (of metal halides, carbonyls and RuO₄), all four methods put the way from the gaseous precursor to the film too far uphill, by a mean 1.6 to 1.9 eV a molecule (47% to 57% of the mean size). Their spread doesn't show this error, and how it's shared among the steps is unknown.", "That check is of clean faces. Among spectators only two values were checked, water's binding among O on Ru and CO's barrier to burning among O on Rh (with 0.44 of a layer, against the measured 0.5), and the mean absolute error was 0.18 eV (20% of the mean size) in rev-vdW-DF2, 0.33 (37%) in r²SCAN+rVV10, 0.18 (21%) in optB88-vdW and 0.27 (30%) in RPBE. These are too few for a pass.", "A lower arrangement may exist. A fragment that is no step's reactant has seldom had such a start.", "Of 161 random states and tops on covered faces, a search twice as long from another seed found one lower by over 0.1 eV for 29 (18%), by 1.12 eV at most, and only a higher one for 25. It found one for 1 of the 2 that had none.", "In 14 random cases with no spin in the narrower cells, VASP's r²SCAN+rVV10 gave the saddles' heights over their two ends within 0.008 eV of this program's on average (1.0% of their mean size), and 0.04 eV at worst."], "outcome": "The top is a saddle that was converged on DFT's forces, with a negative curvature along its mode. DFT relaxations from its two sides gave the structures before and after it. Those could stop at 0.05 eV/Å, so either may be a shelf and no true minimum.", "top_above_the_reactants_eV": {"covered": {"rev-vdW-DF2": 0.67, "r²SCAN+rVV10": 0.66, "optB88-vdW": 0.58, "RPBE": 0.54, "range": "0.13 eV, 21% of their mean size (0.09 eV without RPBE)"}, "clean": {"rev-vdW-DF2": 0.48, "r²SCAN+rVV10": 0.68, "optB88-vdW": 0.41, "RPBE": 0.36}}, "top_above_the_free_molecule_eV": {"covered": {"r²SCAN+rVV10": -1.11, "optB88-vdW": -1.68, "RPBE": 1.26, "signs": "differ, but only by RPBE's"}, "clean": {"rev-vdW-DF2": -1.5, "r²SCAN+rVV10": -1.49, "optB88-vdW": -1.58, "RPBE": 1.04}}, "rise_of_the_top_from_the_clean_face_eV": {"r²SCAN+rVV10": 0.38, "optB88-vdW": -0.1, "RPBE": 0.22, "signs": "differ"}, "entrance": "PET-MAD pressed the molecule through the layer onto the slab and lifted it off in several ways, and DFT relaxed only the highest point of the lowest one or two, with the height of its centre held and springs that keep its bonds from stretching far, which can raise it. A point whose layer then moved by over 0.8 Å is passed over, so the easiest way in may be lower. It lay 3.4 Å from the slab, and at -0.53 eV against the free molecule in rev-vdW-DF2. So no clear barrier over the gas was seen, but the potential may hide one further in.", "rates": {"about": "By transition-state theory, at kT/h over the highest in free energy of the top and the two sides, with no tunnelling, diffusion or count of equivalent paths. Where two fragments meet, a constant is per site, and is to be multiplied by both coverages. The adsorbate's atoms vibrate harmonically on a rigid slab, with imaginary modes and those under 50 cm⁻¹ raised to that, which understates the entropy of what is loosely bound. They leave out the layer's own vibrations and the entropy of its arrangements. The products apart have no energy here, so no rise to them is counted.", "°C": [200, 300, 400], "forward": {"rev-vdW-DF2_zero_point_change_to_the_top_eV": -0.16, "rev-vdW-DF2_prefactor_over_the_top_at_300_°C_per_s": "8.1e+13", "log10_rate_constant_per_s": {"rev-vdW-DF2": [8.4, 9.4, 10.2], "r²SCAN+rVV10": [8.5, 9.5, 10.2], "optB88-vdW": [9.3, 10.2, 10.8], "RPBE": [9.8, 10.6, 11.1], "range": [1.4, 1.2, 0.9], "range_without_RPBE": [0.9, 0.8, 0.6]}}, "from_the_gas": {"about": "Of an ideal gas that is trapped at every collision, and then either leaves or takes this step, on 15 sites a nm². It assumes a free way to where the path begins, which may be a ready hole in the layer, so the real chance may be orders of magnitude lower.", "collisions_per_site_and_s_at_10_Pa": [5000.0, 4600.0, 4200.0], "log10_chance_per_collision_if_the_way_in_is_free": {"rev-vdW-DF2": [0.0, 0.0, 0.0], "r²SCAN+rVV10": [0.0, 0.0, 0.0], "optB88-vdW": [0.0, 0.0, 0.0], "RPBE": [-19.3, -17.1, -15.5], "range": [19.3, 17.1, 15.5], "range_without_RPBE": [0.0, 0.0, 0.0]}}}, "in_rev-vdW-DF2": {"apart": {"Co(acac)2*": "Co to 1 Co and 2 Si; C to 1 Co; O to 1 Si; C to 1 Si (×2)", "H*": "H to 1 Co and 1 Si"}, "along_the_path": {"before": {"eV_against_the_top_on_the_structures_mesh": -0.29, "parting_C2–H3_Å": 1.12, "bonded": "Co to 1 Si; O to 1 Si (×2)"}, "top": {"eV_against_the_top_on_the_structures_mesh": 0.0, "parting_C2–H3_Å": 1.45, "bonded": "Co to 1 Si; H to 1 Co; O to 1 Si (×2)"}, "after": {"eV_against_the_top_on_the_structures_mesh": -0.57, "parting_C2–H3_Å": 2.81, "bonded": "Co to 1 Si; H to 1 Co and 1 Si; O to 1 Si (×2)"}}, "at_the_top": {"bonds_to_the_slab_Å": {"Co1–Si(s)": [2.4], "H3–Co(s)": [1.81], "O7–Si(s)": [1.83], "O15–Si(s)": [1.8]}, "own_bonds_Å": {"C2–C6": 1.4, "Co1–O7": 2.02, "C6–O7": 1.37, "C6–C8": 1.43, "C8–C10": 1.36, "C10–C11": 1.49, "Co1–O15": 1.98, "C10–O15": 1.38, "C16–C20": 1.5, "Co1–O21": 1.83, "C20–O21": 1.29, "C20–C22": 1.4, "C22–C24": 1.4, "C24–C25": 1.5, "Co1–O29": 1.83, "C24–O29": 1.29}, "bader_charge_e": -1.11, "bader_charges_e": {"Co1": 0.87, "C2": -0.06, "C6": 0.51, "O7": -1.27, "C8": -0.0, "C10": 0.48, "C11": 0.04, "O15": -1.29, "C16": 0.02, "C20": 0.71, "O21": -1.07, "C22": -0.05, "C24": 0.72, "C25": 0.01, "O29": -1.07}, "work_function_eV": {"the_layer_alone": 4.3, "with_it": 3.55}, "wavenumbers_cm-1": "946i 44 57 60 69 78 83 92 95 118 139 168 171 184 199 209 219 242 261 269 278 316 325 354 371 421 432 463 471 475 525 562 603 608 637 652 658 689 775 806 826 887 915 925 939 969 996 1002 1004 1006 1008 1013 1033 1121 1149 1168 1262 1274 1276 1339 1345 1351 1367 1378 1405 1407 1415 1423 1425 1436 1493 1500 1512 1579 2924 2933 2948 2963 2998 3002 3014 3035 3046 3051 3089 3105 3107", "to_the_nearest_spectators_Å": ["H12–H(l) 2.41", "O29–H(l) 2.51", "C8–H(l) 2.69"], "structure_Å": "Co1 0.00 0.00 1.99; C2 3.42 2.32 2.57; H3 3.91 2.26 1.21; H4 4.31 2.27 3.20; H5 2.98 3.32 2.44; C6 2.55 1.23 2.58; O7 1.49 1.34 1.72; C8 2.83 -0.05 3.16; H9 3.55 -0.05 3.98; C10 2.30 -1.25 2.81; C11 2.60 -2.55 3.47; H12 2.97 -3.28 2.73; H13 1.67 -2.98 3.90; H14 3.35 -2.44 4.27; O15 1.42 -1.36 1.75; C16 -2.78 -2.49 3.75; H17 -3.79 -2.32 4.16; H18 -2.15 -2.96 4.53; H19 -2.84 -3.20 2.91; C20 -2.14 -1.21 3.29; O21 -1.01 -1.36 2.70; C22 -2.74 0.03 3.53; H23 -3.72 0.04 4.03; C24 -2.11 1.26 3.29; C25 -2.75 2.54 3.73; H26 -3.59 2.78 3.05; H27 -3.16 2.46 4.74; H28 -2.03 3.36 3.68; O29 -0.97 1.38 2.71; Si(s) -1.42 0.00 0.06; Co(s) 3.95 1.96 -0.57; Si(s) 1.74 1.87 -0.01; Si(s) 1.77 -1.84 0.06; H(l) 4.33 -2.50 0.91; H(l) -2.22 2.60 0.91; H(l) 5.06 0.06 1.67"}}, "notes": ["Each method takes the free molecule at its own lowest spin, with 1 unpaired electron in rev-vdW-DF2, but 3 in r²SCAN+rVV10. On the surface they all began from rev-vdW-DF2's spin, so one that favours another may bind it too weakly, by up to several tenths of an eV.", "In RPBE the reactant lies above the free molecule at this structure, so barriers and rates from that state mean little there."], "run_times": ["a search for a fragment's layers with the learned potential PET-MAD (179 atoms): 4,039 s on 16 vCPUs (Intel Xeon).", "anneals by molecular dynamics, and relaxations with a learned potential, and not DFT (156 atoms): 36 s on one shared H100.", "relaxations with a learned potential, and not DFT (156 atoms): 1 s on one shared H100.", "rev-vdW-DF2 relaxation of a slab in our DFT code, 4 runs (156 atoms): 91 to 229 s each on 16 vCPUs (AMD EPYC, Intel Xeon).", "rev-vdW-DF2 single point on a slab in our DFT code, with a search for lower electronic states, 4 runs (156 to 185 atoms): 46 to 965 s each on 16 vCPUs (AMD EPYC, Intel Xeon).", "a search for a fragment's poses with the learned potential PET-MAD (173 atoms): 4,195 s on 16 vCPUs (AMD EPYC).", "a search for a step's saddles with the learned potential PET-MAD, 2 runs (173 to 185 atoms): 2,762 to 3,336 s each on 16 vCPUs (AMD EPYC).", "a search for a fragment's poses among spectators with the learned potential PET-MAD (185 atoms): 2,854 s on 16 vCPUs (AMD EPYC).", "rev-vdW-DF2 search for a saddle and its ends in our DFT code, with the learned potential PET-MAD choosing the steps (185 atoms): 3,605 s on 16 vCPUs (Intel Xeon).", "r²SCAN+rVV10 single point on a slab in our DFT code, with a search for lower electronic states, 2 runs (156 to 185 atoms): 274 to 552 s each on 16 vCPUs (AMD EPYC, Intel Xeon).", "optB88-vdW single point on a slab in our DFT code, with a search for lower electronic states, 2 runs (156 to 185 atoms): 104 s each on 16 vCPUs (AMD EPYC, Intel Xeon).", "RPBE single point on a slab in our DFT code, with a search for lower electronic states, 2 runs (156 to 185 atoms): 88 to 99 s each on 16 vCPUs (AMD EPYC, Intel Xeon).", "rev-vdW-DF2 force constants of an adsorbate by finite differences in our DFT code, 5 runs (185 atoms): 1,126 to 4,333 s each on 16 vCPUs (AMD EPYC, Intel Xeon)."]}